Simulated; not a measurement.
{"formula": "VCl3", "space_group": "P-1", "property": "electric field gradients and quadrupole couplings", "method": {"name": "r²SCAN+U+rVV10 (U = 1 eV on V)", "program": "dft", "known_error": "In our tests on 74 crystals, none a known magnet or with a U, 83 quadrupole couplings lay typically 10% from the measured ones, but small ones can be far off, and in four salts with nearly degenerate d orbitals Fe's Mössbauer splittings were mostly 1.6 to 3 times too large."}, "notes": ["The gradients are for atoms at rest. Vzz is the tensor's principal value of largest size. A coupling is the size of eQVzz/h, for the isotope's tabulated quadrupole moment Q (Stone, IAEA, INDC(NDS)-0833, 2021). A site's number counts its element's sites in the structure's order.", "The gradients are those of the magnetic state, whose order, uneven filling of the orbitals or slight distortion can give a site a gradient or an asymmetry that the structure's symmetry forbids. Where it makes a site's atoms differ, the largest is given. An NQR line leaves out the hyperfine field of that order, which would split it.", "The remaining notes are on the crystal's structure and ground state.", "In our tests on five chlorides and bromides, the gap in r²SCAN with a U was up to 1.5 eV too narrow.", "r²SCAN+U+rVV10 can choose the wrong magnetic order, or give one to a crystal that really has none.", "With a U, an order of the d orbitals can distort a crystal far more than it really does."], "caution": "The crystal's structure or ground state is in some doubt; see the notes after the results.", "structure": {"cell": {"a": 6.045, "b": 6.046, "c": 6.729, "alpha": 64.07, "beta": 63.37, "gamma": 61.17}, "sites": [["V", "2i", 0.1708, 0.171, 0.0005], ["Cl", "2i", 0.0661, 0.4189, 0.2364], ["Cl", "2i", 0.2229, 0.9326, 0.7671], ["Cl", "2i", 0.4251, 0.7763, 0.2366]], "relaxed_in": "r²SCAN+U+rVV10 (U = 1 eV on V)", "starting_structure": "a measured one from the Crystallography Open Database"}, "values": {"sites": {"V": {"Vzz_1e21_V_per_m2": -8.47, "asymmetry": 0.05, "isotope": "51V", "quadrupole_coupling_size_MHz": 10.7, "highest_NQR_line_MHz": 2.28}, "Cl1": {"Vzz_1e21_V_per_m2": -7.42, "asymmetry": 0.68, "Vzz_axis": "at 87° to its shortest bond (to V)", "isotope": "35Cl", "quadrupole_coupling_size_MHz": 14.7, "highest_NQR_line_MHz": 7.87}, "Cl2": {"Vzz_1e21_V_per_m2": -11.9, "asymmetry": 0.23, "Vzz_axis": "at 89° to its shortest bond (to V)", "isotope": "35Cl", "quadrupole_coupling_size_MHz": 23.5, "highest_NQR_line_MHz": 11.9}, "Cl3": {"Vzz_1e21_V_per_m2": -7.46, "asymmetry": 0.67, "Vzz_axis": "at 88° to its shortest bond (to V)", "isotope": "35Cl", "quadrupole_coupling_size_MHz": 14.7, "highest_NQR_line_MHz": 7.9}}}, "ground_state": {"method": "r²SCAN+U+rVV10", "program": "dft", "energy_above_hull_meV_per_atom": 0, "magnetic_order": "antiferromagnetic"}, "notes_on_the_results": {"notes": ["By Löwdin's projections, Cl1's p orbital along the axis of Vzz holds 1.88 electrons, and the two across it 1.77 each on average; Cl2's p orbital along the axis of Vzz holds 1.94 electrons, and the two across it 1.75 each on average; Cl3's p orbital along the axis of Vzz holds 1.88 electrons, and the two across it 1.77 each on average. These counts move charge from anions to cations, so they compare only between sites with like neighbours, and to about 0.03 electron. In our tests an imbalance of under 0.2 electron followed the gradient poorly.", "The remaining notes are on the crystal's structure and ground state.", "The crystal's relaxation began in space group R-3 with 8 atoms in the primitive cell, and didn't keep that symmetry.", "The electrons with a U may settle in several states, and this is the lowest that a search found in this cell."]}, "run_times": {"this_property": ["r²SCAN+U+rVV10 single point with electric field gradients (16 atoms, 108 k-points, spin-polarised): 32 s on 16 vCPUs (AMD EPYC).", "r²SCAN+U+rVV10 single point (16 atoms, 108 k-points, spin-polarised): 38 s on 16 vCPUs (AMD EPYC).", "Together these used 19 vCPU-minutes."]}}